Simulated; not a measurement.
{"formula": "BaCu8P4", "space_group": "I4/m", "property": "relaxed structure and formation energy", "method": {"name": "r²SCAN", "program": "dft", "known_error": "On compounds other than oxides and halides in our tests, it missed measured formation enthalpies by 0.06 eV per atom and volumes by 1.6% on average. Its competing phases and elements may have used any of our builds. Put on one zero, their energies agreed within 0.13 meV per atom in nine of ten, but about one magnetic run in fifty ended in another state."}, "notes": ["A learned potential took the relaxation's first steps, and DFT finished it. No distortion of lower symmetry was looked for, except any that an order of spins or orbitals brings, so the crystal may be unstable against one.", "The hull is built from a list of measured and predicted phases of these elements, in the same method. Most of those were relaxed by a learned potential and then loosely by DFT, which in a few left the potential's cell as it was.", "In our tests the cohesive energies of 22 transition metals missed by 0.4 eV per atom on average, and a compound carries its elements' errors in proportion.", "The states at the Fermi level are averaged over about 0.1 eV.", "A label such as Cu1 counts that element's sites, in the structure's order.", "The formation energy is relative to bcc Ba, fcc Cu and black P (measured enthalpies usually start from red P or else from white P, which lies higher).", "Our list of phases has no other structure of this formula, so none was compared."], "values": {"formation_energy_eV_per_atom": -0.355, "energy_above_hull_meV_per_atom": 0, "cohesive_energy_eV_per_atom": 3.95, "band_gap_eV": 0.0, "states_at_fermi_level_per_eV_per_atom": 0.29, "unenhanced_sommerfeld_coefficient_mJ_per_K2_per_mol_of_atoms": 0.69, "density_g_per_cm3": 6.48, "volume_Å3_per_atom": 15.18, "magnetic_order": "none", "dimensions_of_bonding": 3, "is_polar": false, "nearest_neighbours_Å": {"Cu–P": 2.25, "Ba–P": 3.41}, "neighbours": {"Ba": "8 P at 3.41 Å [BaP₈ cube]", "Cu1": "3 P (1 at 2.31 and 2 at 2.35 Å) and 8 Cu (1 at 2.46, 2 at 2.62 and 5 at 2.72 Å)", "Cu2": "4 P (1 at 2.25, 1 at 2.40 and 2 at 2.57 Å) and 5 Cu (1 at 2.46, 2 at 2.62 and 2 at 2.68 Å) [CuP₄ tetrahedron, uneven bonds, angles 97 to 118°]", "P": "7 Cu at 2.25 to 2.57 Å and 2 Ba at 3.41 Å"}, "shortest_distances_of_other_pairs_Å": {"Ba–Cu": 3.72, "Ba–Ba": 3.84}, "lowest_mixture_of_other_formulas": [{"formula": "BaCu5P3", "space_group": "Cmcm", "share_of_atoms": 0.462, "formation_energy_eV_per_atom": -0.424, "structure_is_from": "Alexandria"}, {"formula": "BaCu10P4", "space_group": "C2/m", "share_of_atoms": 0.385, "formation_energy_eV_per_atom": -0.28, "structure_is_from": "the Materials Project"}, {"formula": "Cu2P", "space_group": "Fm-3m", "share_of_atoms": 0.154, "formation_energy_eV_per_atom": -0.123, "structure_is_from": "Alexandria"}], "energy_above_that_mixture_meV_per_atom": -33}, "measured": ["Measured at an unlisted temperature: a = 10.192 Å and c = 3.878 Å (Pilchowski et al., Zeitschrift für anorganische und allgemeine Chemie 588, 109, 1990; COD 1541131). The relaxed volume is 2.0% smaller. In the measured cell, the relaxed fractional coordinates put every atom within 0.05 Å of its measured place.", "Measured: volume 15.49 Å³/atom (diffraction)."], "structure": {"cell": {"a": 10.145, "c": 3.835}, "sites": [["Ba", "2a", 0, 0, 0], ["Cu", "8h", 0.0128, 0.3664, 0], ["Cu", "8h", 0.2286, 0.6604, 0], ["P", "8h", 0.233, 0.4235, 0]], "relaxed_in": "r²SCAN", "before_relaxation": {"source": "a measured one from the Crystallography Open Database", "space_group": "I4/m", "cell": {"a": 10.192, "c": 3.878}, "sites": [["Ba", "2a", 0, 0, 0], ["Cu", "8h", 0.0154, 0.3651, 0], ["Cu", "8h", 0.2266, 0.664, 0], ["P", "8h", 0.2344, 0.4259, 0]]}}, "notes_on_the_results": {"notes": ["Through its 8 P, Ba shares faces with 2 Ba, edges with 16 Cu, and corners with 24 Cu. Through its 3 P, Cu1 shares edges with 1 Ba and 3 Cu, and corners with 4 Ba and 12 Cu (Cu–P–Cu 71 to 136°). Through its 4 P, Cu2 shares edges with 3 Ba and 5 Cu, and corners with 2 Ba and 14 Cu (Cu–P–Cu 97 to 152°).", "The relaxed crystal is itself among the listed phases, one from the Materials Project, and the Materials Project or the COD lists a sample in its space group.", "No lower state came from starting with parallel spins."]}, "run_times": {"relaxation_and_ground_state": ["r²SCAN single point, 4 runs (13 atoms): from 8 s (160 k-points, light settings) to 20 s (160 k-points, spin-polarised, light settings) on 4 vCPUs (AMD EPYC), summing to 61 s.", "r²SCAN single point (13 atoms, 648 k-points): 13 s on 16 vCPUs (AMD EPYC).", "r²SCAN relaxation (13 atoms, 192 k-points, 4 steps): 10 s on 16 vCPUs (AMD EPYC).", "r²SCAN single point with band energies (13 atoms, 320 k-points, bands at 166 k-points): 16 s on 16 vCPUs (AMD EPYC).", "Together these used 14 vCPU-minutes."]}}